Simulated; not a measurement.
{"title": "On bare bixbyite In₂O₃(111), one In atom takes 3 Cl and then 1 THF", "sort": "ligand addition", "process": "A model of a step in thermal atomic layer etching. Materials and reagents are varied systematically, so this pair needn't be a known or workable etch.", "surface": "bare bixbyite In₂O₃(111). The reacting atom is one of the top In atoms, chosen for its low coordination. It starts with 5 O as neighbours.", "notation": "Each energy is that of its equation's right side less the left, so it's negative where energy is released. What isn't in square brackets is a gas. THF is tetrahydrofuran.", "series": [{"series": "On oxides, a metal atom takes 3 Cl and then 1 THF", "what_changes": "the surface", "here": "bare bixbyite In₂O₃(111)"}, {"series": "On the (111) face of a bixbyite oxide, a metal atom takes 3 Cl and then 1 THF", "what_changes": "the compound", "here": "In₂O₃"}, {"series": "On bare bixbyite In₂O₃(111), one In atom takes 3 Cl and then 1 of a neutral base", "what_changes": "the ligand", "here": "THF"}, {"series": "On bare bixbyite In₂O₃(111), one In atom takes 3 Cl and then one THF after another", "what_changes": "their number", "here": 1}], "method": {"slab": "The slab was cut from the bulk crystal, with 3 trilayers, of which the lowest is held. Its back is bare and relaxed. For this record DFT relaxed all but the 40 held atoms of the slab's 120 (In₄₈O₇₂), in a periodic cell of 14.32 by 14.32 Å at 120° (1.78 nm²) that is 27.5 Å high.", "dft": "Plane-wave PAW DFT in our DFT code, with a cutoff of 570 eV (around which the plane waves fade out), the Γ point alone, Gaussian smearing of 0.02 eV and a dipole correction. Each gas is one molecule in a box, at the same cutoff. Structures were converged on r²SCAN+rVV10's own forces, to 0.03 eV/Å unless a doubt says otherwise, by our optimiser, in which a learned potential only chooses the next point. Each energy is then a single point with a search for lower electronic states, magnetic ones included. The values in HSE06-D3(BJ), rev-vdW-DF2, RPBE and ωB97M-V are such single points on r²SCAN+rVV10's structures, and not those methods' own minima or saddles. RPBE has no dispersion term, so can put a state that dispersion binds, as it does a large adsorbed molecule, far too high.", "search": "Each changed surface was searched with the potential PET-MAD-S 1.6, learned from r²SCAN without spin, with D3(BJ) added, in 480 to 864 relaxations from random starts, short hot dynamics, ligands placed anew, hops of anions and hops of protons. Only forms in which every ligand is whole and bonded to the reacting atom, and no other metal atom has moved by over 1.6 Å, were counted. Those counts include a deeper search, from new starts and with more moves of anions, for the surface with 3 Cl on its In atom and 3 H on its O atoms, the surface with 3 Cl and 1 THF on its In atom and 3 H on its O atoms and the surface without its In atom and with 3 H in its place. Some of its starts had the Cl and OH where other ligands' searches had put them. The vacancy was also searched without the limit on moves, which gained 0.1 eV at most. More starts were then made from these states' forms and their relatives' (with other ligands, or more or fewer, on this slab or a like one), and most were first relaxed and ranked with a second learned potential. Such a start led DFT to the given form of [the surface with 3 Cl on its In atom and 3 H on its O atoms] and [the surface with 3 Cl and 1 THF on its In atom and 3 H on its O atoms]. This record's counts and times leave out that ranking, and the starts that weren't kept. Molecules' shapes and spins were searched with the learned potential OrbMol-v2. DFT relaxed the lowest one or few of each, and its own lowest is given. A lower form may exist.", "crystal": "The bulk crystal is In₂O₃ in the space group Ia-3, relaxed in r²SCAN+rVV10, with a 3×3×3 mesh of k-points."}, "known_errors": ["This sort of step hasn't been checked against measurements on surfaces.", "A search with twice the effort and another seed led DFT to a form of one of the changed surfaces over 0.1 eV lower in 11 of 46 repeated cases (by up to 1.33 eV). Those repeats were made without any deeper search. On halides, slabs with 1.5 to 2.1 times the atoms changed 12 cases' energies by 0.076 eV on average (2.1% of their mean size), and by at most 0.22. VASP, on the same structures and where it found the same total moments, changed 26 cases' energies by 0.035 eV on average (1.3% of their mean size), and by at most 0.18. A finer k-mesh changed 24 cases' energies by 0.007 eV on average (0.2% of their mean size), and by at most 0.08.", "With two or more ligands on the atom, one search alone can miss a far lower form. ", "Molecules and crystals passed our check of the changes between like cases, against measured or tabulated enthalpies, which include the vibrations that these energies lack. r²SCAN+rVV10's mean errors, with their shares of the enthalpies' mean size, were 0.17 eV (5%) for 19 sublimations of halides, 0.10 eV (9%) for 13 gaseous dimers and adducts, 0.31 eV (33%) for 9 gas reactions that each exchange two to four F for Cl (half of it from InF₃ alone) and 0.33 eV (35%) for 4 reactions that form gaseous acetylacetonates. In the first two groups its values mostly lie above the enthalpies. On r²SCAN+rVV10's structures the four shares were 4, 8, 50 and 52% in HSE06-D3(BJ); 11, 10, 39 and 46% in rev-vdW-DF2; 43, 42, 41 and 53% in RPBE; 4, 5, 35 and 24% in ωB97M-V.", "Energies are electronic ones, extrapolated to no smearing, with no zero-point, thermal or entropy terms and no spin–orbit coupling. They hold for this slab and coverage, and the slab's size wasn't varied for this case.", "These are differences between minima. No barrier was calculated, nor any decomposition of the ligands, and each gas is the one written molecule, though some would condense or form larger ones."], "values": [{"quantity": "energy to take up the last ligand", "definition": "[the surface with 3 Cl on its In atom and 3 H on its O atoms] + THF → [the surface with 3 Cl and 1 THF on its In atom and 3 H on its O atoms]", "eV": {"r²SCAN+rVV10": -0.91, "HSE06-D3(BJ)": -0.88, "rev-vdW-DF2": -0.84, "ωB97M-V": -1.06}}, {"quantity": "energy for the atom to leave with its ligands", "definition": "[the surface with 3 Cl and 1 THF on its In atom and 3 H on its O atoms] → [the surface without its In atom and with 3 H in its place] + InCl₃(THF)", "eV": {"r²SCAN+rVV10": 3.65, "HSE06-D3(BJ)": 3.53, "rev-vdW-DF2": 2.88, "RPBE": 0.8, "ωB97M-V": 3.81}, "agreement": "The 4 methods with dispersion agree on the sign, and span 0.93 eV, or 25% of r²SCAN+rVV10's value. RPBE, without dispersion, has the same sign as r²SCAN+rVV10."}, {"quantity": "energy of the whole removal from this site", "definition": "[the starting surface] + 3 HCl + THF → [the surface without its In atom and with 3 H in its place] + InCl₃(THF)", "eV": {"r²SCAN+rVV10": -2.5, "HSE06-D3(BJ)": -2.54, "rev-vdW-DF2": -2.28, "RPBE": -2.12, "ωB97M-V": -2.52}, "agreement": "The 4 methods with dispersion agree on the sign, and span 0.26 eV, or 10% of r²SCAN+rVV10's value. RPBE, without dispersion, has the same sign as r²SCAN+rVV10."}, {"quantity": "energy of the whole removal from the bulk crystal", "definition": "[one In atom's share of the bulk crystal] + 3 HCl + THF → InCl₃(THF) + 1.5 H₂O", "eV": {"r²SCAN+rVV10": -1.26, "HSE06-D3(BJ)": -1.4, "rev-vdW-DF2": -1.36, "RPBE": -1.81, "ωB97M-V": -1.34}, "agreement": "The 4 methods with dispersion agree on the sign, and span 0.14 eV, or 11% of r²SCAN+rVV10's value. RPBE, without dispersion, has the same sign as r²SCAN+rVV10."}], "notes": ["In the search for the surface with 3 Cl on its In atom and 3 H on its O atoms, the learned potential met a form 0.98 eV below the given one, in which a ligand was no longer bonded to the reacting atom, and which DFT didn't calculate. That form was passed over, so the state may be metastable.", "With 3 Cl, 3 of the surface's own O have changed site. That state's energy includes this, on which the methods can differ much.", "With 3 Cl, a ligand is mainly bonded to a neighbouring In atom.", "In the search for the surface with 3 Cl and 1 THF on its In atom and 3 H on its O atoms, the learned potential met a form 0.14 eV below the given one, in which a ligand was no longer bonded to the reacting atom, and which DFT didn't calculate. That form was passed over, so the state may be metastable.", "With 3 Cl and 1 THF, 1 Cl lies under the surface, and no way there was calculated. So that state's energy isn't that of binding on top.", "With 3 Cl and 1 THF, 2 of the surface's own O have changed site. That state's energy includes this, on which the methods can differ much."], "states": {"about": "All of these are r²SCAN+rVV10's, unless a key names another method. An atom's number is its place in the cell, and a bonded neighbour is any atom within about 1.3 times the sum of the covalent radii. A slab's gap and edges are those of the whole thin slab at its k-points, surface states and underside included, so they aren't the material's own. Where a molecule has no bound empty level, its LUMO is a state of its box. The dipole is the whole cell's, and is positive where its positive end is on top. Numbers differ from state to state. Positions are those of the reacting atom, its ligands and their bonded neighbours, or of the atoms around a vacancy, with the vacuum along +z.", "each": [{"state": "the starting surface", "formula": "In₄₈O₇₂", "bonded_neighbours_Å": {"In107": "O116 2.10, O78 2.13, O109 2.13, O110 2.15, O89 2.30"}, "bonds_that_tie_it_to_the_surface_Å": {"In107": [2.1, 2.13, 2.13, 2.15, 2.3]}, "bader_charges_e": {"In107": 1.91}, "gap_eV": {"r²SCAN+rVV10": 1.42, "HSE06-D3(BJ)": 2.39}, "band_edges_from_the_vacuum_eV": {"r²SCAN+rVV10": {"highest_filled": -6.51, "lowest_empty": -5.09}, "HSE06-D3(BJ)": {"highest_filled": -7.19, "lowest_empty": -4.8}}, "dipole_e_Å": 0.0, "positions_Å": "O78 5.51 3.12 10.99; O89 3.23 4.23 12.35; In107 5.17 3.21 13.09; O109 6.97 2.15 13.48; O110 5.53 5.29 13.48; O116 3.66 1.83 13.58"}, {"state": "the surface with 3 Cl on its In atom and 3 H on its O atoms", "formula": "In₄₈H₃O₇₂Cl₃", "other_starts_relaxed_by_dft_lie_higher_by_eV": [0.63, 0.97, 0.97, 1.12, 1.3, 1.31, 1.39], "bonded_neighbours_Å": {"In107": "O110 2.00, O78 2.12, O89 2.14, Cl124 2.54, Cl125 2.68", "H121": "O109 0.96", "H122": "O116 0.96", "H123": "O118 0.96"}, "bonds_that_tie_it_to_the_surface_Å": {"In107": [2.0, 2.12, 2.14]}, "ligands'_bonds_to_metal_atoms_Å": ["Cl: Cl124–In93 2.80, Cl124–In105 2.70, Cl124–In107 2.54", "Cl: Cl125–In102 2.52, Cl125–In107 2.68", "Cl: Cl126–In99 2.52, Cl126–In106 2.82, Cl126–In107 3.08"], "rise_from_its_starting_place_Å": 0.02, "bader_charges_e": {"In107": 1.84, "Cl124": -0.61, "Cl125": -0.64, "Cl126": -0.65, "sum over the ligands": -1.89}, "gap_eV": {"r²SCAN+rVV10": 1.5, "HSE06-D3(BJ)": 2.49}, "dipole_e_Å": 0.3}, {"state": "the surface with 3 Cl and 1 THF on its In atom and 3 H on its O atoms", "formula": "In₄₈C₄H₁₁O₇₃Cl₃", "other_starts_relaxed_by_dft_lie_higher_by_eV": [0.83, 1.09, 1.12, 1.22, 1.25], "bonded_neighbours_Å": {"In107": "O116 2.06, O110 2.07, O127 2.23, O89 2.26, Cl124 2.59, Cl126 2.87", "H121": "O109 0.96", "H122": "O120 0.96", "H123": "O78 0.96"}, "bonds_that_tie_it_to_the_surface_Å": {"In107": [2.06, 2.07, 2.26]}, "ligands'_bonds_to_metal_atoms_Å": ["Cl: Cl124–In55 2.62, Cl124–In60 2.63, Cl124–In107 2.59", "Cl: Cl125–In102 2.71, Cl125–In105 2.81, Cl125–In107 3.08", "Cl: Cl126–In99 2.82, Cl126–In106 2.63, Cl126–In107 2.87", "THF: O127–In107 2.23"], "rise_from_its_starting_place_Å": 0.74, "bader_charges_e": {"In107": 1.91, "Cl124": -0.69, "Cl125": -0.7, "Cl126": -0.66, "O127": -1.11, "sum over the ligands": -1.98}, "gap_eV": {"r²SCAN+rVV10": 1.45, "HSE06-D3(BJ)": 2.42}, "band_edges_from_the_vacuum_eV": {"r²SCAN+rVV10": {"highest_filled": -5.63, "lowest_empty": -4.18}, "HSE06-D3(BJ)": {"highest_filled": -6.35, "lowest_empty": -3.94}}, "dipole_e_Å": 0.78, "positions_Å": "In55 5.39 1.09 9.69; In60 7.24 4.21 9.88; O78 10.22 8.15 14.34; O89 3.26 4.13 12.23; In99 7.37 -0.19 12.98; In102 3.50 6.25 12.92; In105 1.70 2.81 13.11; In106 9.15 3.04 13.04; In107 4.72 3.49 13.83; O109 9.09 -0.79 14.27; O110 5.41 5.43 13.59; O116 3.49 1.83 13.87; O120 1.72 -0.99 14.10; H121 9.03 -0.73 15.23; H122 1.74 -0.86 15.06; H123 10.16 8.04 15.29; Cl124 5.88 2.79 11.63; Cl125 2.20 4.92 14.89; Cl126 7.17 2.16 14.52; O127 4.89 3.62 16.05; C128 5.34 4.85 16.69; C129 5.03 4.63 18.16; C130 3.76 3.78 18.10; C131 4.05 2.84 16.95; H132 4.77 5.68 16.27; H133 6.39 4.97 16.46; H134 5.84 4.07 18.64; H135 4.90 5.57 18.70; H136 3.56 3.24 19.03; H137 2.90 4.40 17.87; H138 3.17 2.53 16.39; H139 4.63 1.97 17.25"}, {"state": "THF", "formula": "C₄H₈O", "bader_charges_e": {"O1": -1.09}}, {"state": "the surface without its In atom and with 3 H in its place", "formula": "In₄₇H₃O₇₂", "other_starts_relaxed_by_dft_lie_higher_by_eV": [0.07, 0.17], "bonded_neighbours_Å": {"H120": "O108 1.00", "H121": "O109 0.97", "H122": "O115 0.96", "O108": "H120 1.00, In106 2.19, In99 2.20", "O78": "In60 2.15, In55 2.18, In63 2.21", "O89": "In102 2.10, In105 2.11, In63 2.19", "O109": "H121 0.97, In104 2.14, In102 2.18", "O115": "H122 0.96, In93 2.16, In105 2.16"}, "gap_eV": {"r²SCAN+rVV10": 1.46, "HSE06-D3(BJ)": 2.44}, "dipole_e_Å": 0.03, "positions_Å": "O78 5.58 3.09 11.04; O89 3.15 4.25 12.43; O108 6.95 2.18 13.29; O109 5.50 5.57 13.58; O115 3.37 1.67 13.91; H120 6.40 2.57 12.55; H121 5.46 4.63 13.36; H122 4.22 2.13 13.91"}, {"state": "InCl₃(THF)", "formula": "InC₄H₈OCl₃", "bonded_neighbours_Å": {"In1": "O5 2.23, Cl4 2.32, Cl3 2.33, Cl2 2.34"}, "bader_charges_e": {"In1": 1.71, "Cl2": -0.61, "Cl3": -0.59, "Cl4": -0.59, "O5": -1.1}, "homo_lumo_gap_eV": {"r²SCAN+rVV10": 5.22, "HSE06-D3(BJ)": 6.14}, "positions_Å": "In1 7.47 7.66 7.34; Cl2 6.29 6.46 8.96; Cl3 9.14 6.52 6.18; Cl4 6.32 9.41 6.35; O5 8.76 8.84 8.72; C6 8.07 9.53 9.80; C7 8.36 8.73 11.07; C8 9.43 7.70 10.64; C9 9.94 8.24 9.32; H10 7.01 9.58 9.53; H11 8.47 10.54 9.84; H12 8.73 9.38 11.86; H13 7.47 8.22 11.44; H14 8.98 6.72 10.50; H15 10.24 7.60 11.37; H16 10.68 9.03 9.44; H17 10.31 7.49 8.62"}, {"state": "HCl", "formula": "HCl", "bonded_neighbours_Å": {"H1": "Cl2 1.28"}, "bader_charges_e": {"H1": 0.29, "Cl2": -0.29}}, {"state": "H₂O", "formula": "H₂O", "bonded_neighbours_Å": {"H1": "O2 0.96"}, "bader_charges_e": {"H1": 0.57, "O2": -1.14}}]}, "run_times": ["r²SCAN+rVV10 relaxation in our DFT code, with the learned potential PET-MAD choosing the steps, 21 runs (120 to 139 atoms): 43 to 214 s each on 16 vCPUs (AMD EPYC, AMD EPYC 9755, Intel Xeon, Intel Xeon 6975P-C).", "r²SCAN+rVV10 single point in our DFT code, with a search for lower electronic states, 21 runs (120 to 139 atoms): 70 to 438 s each on 16 vCPUs (AMD EPYC, AMD EPYC 9755, Intel Xeon).", "search for low forms with the learned potential PET-MAD and D3(BJ), 22 runs (122 to 150 atoms): 722 to 8,213 s each on 16 vCPUs (AMD EPYC, Intel Xeon).", "search for low forms with the learned potential PET-MAD and D3(BJ), 2 runs (120 to 122 atoms): 1,525 to 2,192 s each on 32 vCPUs (AMD EPYC).", "rev-vdW-DF2 single point in our DFT code, with a search for lower electronic states, 5 runs (120 to 139 atoms): 56 to 156 s each on 16 vCPUs (AMD EPYC, AMD EPYC 9755).", "RPBE single point in our DFT code, with a search for lower electronic states, 5 runs (120 to 139 atoms): 35 to 131 s each on 16 vCPUs (AMD EPYC, AMD EPYC 9755).", "HSE06-D3(BJ) single point in our DFT code, with a search for lower electronic states, 4 runs (120 to 139 atoms): 15 to 20 s each on one H100.", "ωB97M-V single point in our DFT code, with a search for lower electronic states, 2 runs (120 to 122 atoms): 31 to 50 s each on one H200.", "ωB97M-V single point in our DFT code, with a search for lower electronic states, 3 runs (122 to 139 atoms): 39 to 66 s each on one H100.", "search for a molecule's low forms with the learned potential OrbMol-v2, 4 runs (2 to 17 atoms): 8 to 45 s each on 8 vCPUs (AMD EPYC).", "r²SCAN+rVV10 relaxation of a molecule in our DFT code, with the learned potential OrbMol-v2 choosing the steps, 4 runs (2 to 17 atoms): 13 to 31 s each on 16 vCPUs (AMD EPYC).", "r²SCAN+rVV10 single point of a molecule in our DFT code, with a search for lower electronic states, 3 runs (2 to 13 atoms): 32 to 41 s each on 8 vCPUs (AMD EPYC).", "rev-vdW-DF2 single point of a molecule in our DFT code, with a search for lower electronic states, 3 runs (2 to 13 atoms): 18 to 26 s each on 8 vCPUs (AMD EPYC).", "RPBE single point of a molecule in our DFT code, with a search for lower electronic states, 3 runs (2 to 13 atoms): 9 to 13 s each on 8 vCPUs (AMD EPYC).", "HSE06-D3(BJ) single point of a molecule in our DFT code, with a search for lower electronic states, 3 runs (2 to 13 atoms): 17 to 38 s each on 8 vCPUs (AMD EPYC).", "a run of our DFT code that needed more memory (13 atoms): 41 s on 8 vCPUs (AMD EPYC).", "ωB97M-V single point of a molecule in our DFT code, with a search for lower electronic states (13 atoms): 18 s on one H200.", "HSE06-D3(BJ) single point in our DFT code, with a search for lower electronic states (122 atoms): 17 s on one H200.", "r²SCAN+rVV10 single point of a molecule in our DFT code, with a search for lower electronic states (17 atoms): 86 s on 16 vCPUs (Intel Xeon).", "rev-vdW-DF2 single point of a molecule in our DFT code, with a search for lower electronic states (17 atoms): 56 s on 16 vCPUs (Intel Xeon).", "RPBE single point of a molecule in our DFT code, with a search for lower electronic states (17 atoms): 25 s on 16 vCPUs (AMD EPYC 9R45).", "HSE06-D3(BJ) single point of a molecule in our DFT code, with a search for lower electronic states (17 atoms): 326 s on 16 vCPUs (Intel Xeon).", "ωB97M-V single point of a molecule in our DFT code, with a search for lower electronic states (17 atoms): 322 s on 16 vCPUs (Intel Xeon 6975P-C).", "ωB97M-V single point of a molecule in our DFT code, with a search for lower electronic states, 2 runs (2 to 3 atoms): 60 to 66 s each on 8 vCPUs (AMD EPYC).", "r²SCAN+rVV10 single point of the bulk crystal in our DFT code, with a search for lower electronic states (40 atoms): 20 s on 16 vCPUs (AMD EPYC).", "rev-vdW-DF2 single point of the bulk crystal in our DFT code, with a search for lower electronic states (40 atoms): 20 s on 16 vCPUs (Intel Xeon).", "RPBE single point of the bulk crystal in our DFT code, with a search for lower electronic states (40 atoms): 14 s on 16 vCPUs (Intel Xeon).", "HSE06-D3(BJ) single point of the bulk crystal in our DFT code, with a search for lower electronic states (40 atoms): 23 s on one H100.", "ωB97M-V single point of the bulk crystal in our DFT code, with a search for lower electronic states (40 atoms): 45 s on one H200."]}